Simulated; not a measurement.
{"formula": "CuFeO2", "space_group": "R-3m", "property": "relaxed structure and ground state", "method": {"name": "PBEsol", "program": "dft", "in_general": "The crystal is relaxed with density functional theory in a plane-wave PAW code, using PBEsol, a GGA functional, with spin. DFT starts from a learned potential's guess (PET-MAD or PET-OMat) where that lies near the starting structure, and from the starting structure too where the guess goes far. A few collinear magnetic orders are tried wherever a moment survives, and the relaxation keeps the starting symmetry unless such an order lowers it. All this is at 0 K, for perfectly ordered crystals, without zero-point energy, spin–orbit coupling, a Hubbard U or long-range dispersion forces.", "caveats": ["The ground state's runs didn't search the filling of the open d or f shell, so a state of lower energy, perhaps with a gap, may have been missed."]}, "caution": "Some of these results are doubtful; see the notes after them.", "structure": {"cell": {"a": 2.772, "c": 17.284}, "sites": [["Cu", "3a", 0, 0, 0], ["Fe", "3b", 0, 0, 0.5], ["O", "6c", 0, 0, 0.1069]], "relaxed_in": "PBEsol", "starting_structure": "a measured one from the Crystallography Open Database", "before_relaxation": {"space_group": "R-3m", "cell": {"a": 3.035, "c": 17.166}, "sites": [["Cu", "3a", 0, 0, 0], ["Fe", "3b", 0, 0, 0.5], ["O", "6c", 0, 0, 0.104]]}}, "values": {"volume_Å3_per_atom": 9.58, "density_g_per_cm3": 6.56, "formation_energy_eV_per_atom": -0.976, "band_gap_eV": 0.0, "magnetic_order": "ferromagnetic", "net_spin_moment_μB_per_formula_unit": 1.0, "largest_atomic_spin_moment_μB": 0.91}, "measured": ["Measured at an unlisted temperature: a = 3.035 Å and c = 17.166 Å (Solid State Sciences 5, 1239, 2003; COD 1533117). The relaxed volume is 16.0% smaller. In the measured cell, the relaxed fractional coordinates put every atom within 0.05 Å of its measured place."], "notes_on_the_results": {"notes": ["Relaxed CuFeO₂: space group R-3m, 4 atoms in the primitive cell, 9.58 Å³ per atom, 6.56 g/cm³", "Neighbours: Cu has 2 O at 1.85 Å (180° apart) and 6 Cu at 2.77 Å. Fe has 6 O at 1.91 Å [FeO₆ octahedron, angles 87 to 93°]. O has 1 Cu at 1.85 Å and 3 Fe at 1.91 Å. The shortest Fe–Fe distance is 2.77 Å and Cu–Fe 3.30 Å.", "Formation energy: −0.976 eV per atom, from fcc Cu (space group Fm-3m), hcp Fe (space group P6_3/mmc, antiferromagnetic in PBEsol, unlike the real metal; PBEsol puts this form 37 meV per atom lower than bcc Fe) and O₂ molecules.", "Magnetism: ferromagnetic, with a net moment of 1.00 μB per formula unit (μ₀M = 0.304 T). The moments within atomic spheres, whose radii are about 0.4 of each atom's shortest bond and so grow with it, are Fe 0.91 μB.", "This is the lowest state found from 27 collinear starts. On the structure relaxed from parallel spins, rougher runs with fewer k-points give the states these energies in meV per Fe, by the share of Fe–Fe pairs that are opposed: parallel, 0; none at 2.77 Å and all at 5.98 Å, +5.6; 1/3 at 2.77 Å and 1/3 at 5.98 Å, +44; 1/3 at 2.77 Å and 1/6 at 5.98 Å, +44. With each relaxed and with the full k-points, the best other state lies 4.4 meV per Fe higher. The list leaves out further states, from +46 up.", "The Fe ions lie on a symmetry axis with their d level partly filled. Uniform strains that split it led to no clearly lower state, but no run started from a Jahn–Teller distortion that alternates from ion to ion. So PBEsol could have missed a gap that needs such a distortion, or an order of the orbitals or charges.", "Band gap (PBEsol): none, so it is a metal. The density of states at the Fermi level, averaged over about 0.1 eV, is 0.89 per eV per atom. Its spin polarisation is 99%, in favour of the minority spin. It is on the verge of being a half-metal, and isn't counted as one: the majority spin has a gap of 0.59 eV, with the Fermi level within 0.05 eV of its upper edge."]}, "run_times": {"this_calculation": ["PBEsol single point, 30 runs: from 2 s (4 atoms, 512 k-points, spin-polarised, light settings) to 34 s (16 atoms, 128 k-points, spin-polarised, light settings) on 4 vCPUs, summing to 5.9 min.", "PBEsol single point, 8 runs (spin-polarised): from 6 s (16 atoms, 256 k-points, light settings) to 96 s (16 atoms, 1,600 k-points) on 16 vCPUs, summing to 4.7 min.", "PBEsol relaxation, 2 runs (4 atoms, spin-polarised): 45 s (1,323 k-points, 4 steps) and 3.3 min (864 k-points, 12 steps) on 4 vCPUs (AMD EPYC).", "PBEsol relaxation, 8 runs (spin-polarised): from 14 s (4 atoms, 5,776 k-points, 3 steps) to 88 s (8 atoms, 420 k-points, 8 steps) on 16 vCPUs, summing to 7.3 min.", "PBEsol single point with band energies (4 atoms, 6,400 k-points, bands at 540 k-points, spin-polarised): 8 s on 16 vCPUs (AMD EPYC).", "PBEsol single point with band energies, 2 runs (4 atoms, 6,400 k-points, spin-polarised): 58 s (bands at 38 k-points) and 73 s (bands at 31 k-points) on 4 vCPUs (Intel Xeon).", "Together these used 4.0 vCPU-hours."]}}